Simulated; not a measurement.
{"formula": "PtSb2", "space_group": "Pa-3", "property": "surface energy and work function", "of": {"face": "(1 0 0)", "termination": "Sb, with Pt at 0.81 Å beneath it as cut"}, "method": {"name": "r²SCAN on a slab", "program": "dft", "known_error": "In our r²SCAN tests, work functions were 0.2 eV too low on average and up to 0.7 (37 faces of 16 crystals), and five elements' mean surface energies within 21% of measurement; compounds' are untested."}, "notes": ["The surface stress is rough: in our test on one face of a metal, it went from 0.8 to 1.9 N/m with the mesh and the thickness.", "The cut breaks 9.5 Pt–Sb (2.70 Å) bonds per nm², for the two new faces together.", "The slab is bare and stoichiometric. A learned potential (PET-OMat) chose its cut and starting positions, from which r²SCAN relaxed it. A reconstruction may have been missed, and no other thickness was tried.", "The values leave out spin–orbit coupling."], "caution": "The crystal's structure or ground state is in some doubt; see the notes after the results.", "structure": {"cell": {"a": 6.504}, "sites": [["Pt", "4a", 0, 0, 0], ["Sb", "8c", 0.3755, 0.3755, 0.3755]], "relaxed_in": "r²SCAN", "starting_structure": "a measured one from the Crystallography Open Database", "slab": {"atoms": 24, "thickness_A": 13.0, "surface_cell": {"a": 6.5, "b": 6.5, "gamma": 90.0}}}, "values": {"surface_energy_J_per_m2": 0.84, "work_function_eV": 4.71, "tensile_surface_stress_averaged_over_directions_N_per_m": -1.4, "outer_atoms_move_out_from_slab_middle_A": {"Sb": -0.13}}, "ground_state": {"method": "r²SCAN", "program": "dft", "energy_above_hull_meV_per_atom": 0, "magnetic_order": "none"}, "notes_on_the_results": {"notes": ["The slab has a gap of 0.17 eV, at whose middle the Fermi level is taken.", "The remaining notes are on the crystal's structure and ground state.", "The ground state's bands, in r²SCAN, touch or overlap only slightly, and that functional can close a real gap."]}, "run_times": {"this_property": ["The learned potential PET-OMat, first guess at the structure, which DFT may not use (12 atoms): 11 s on 4 vCPUs (Intel Xeon).", "The learned potential PET-OMat, screening and relaxations of candidate slabs, 3 runs (at most 112 atoms): from 65 s (1 face) to 4.1 min (8 faces) on 16 vCPUs (AMD EPYC), summing to 6.2 min.", "r²SCAN relaxation in a fixed cell, 3 runs (cell with vacuum): from 39 s (24 atoms, 36 k-points, 5 steps) to 55 s (36 atoms, 24 k-points, 6 steps) on 16 vCPUs (AMD EPYC), summing to 2.4 min.", "r²SCAN relaxation in a fixed cell (36 atoms, 16 k-points, cell with vacuum, 5 steps): 74 s on 4 vCPUs (Intel Xeon 6975P-C).", "r²SCAN single point, 3 runs: from 38 s (12 atoms, 810 k-points) to 90 s (24 atoms, 81 k-points, cell with vacuum) on 4 vCPUs, summing to 3.1 min.", "r²SCAN single point, 3 runs: from 12 s (12 atoms, 810 k-points) to 2.3 min (36 atoms, 54 k-points, cell with vacuum) on 16 vCPUs, summing to 4.0 min.", "r²SCAN single point (36 atoms, 36 k-points, cell with vacuum): 3 s on one H100 GPU.", "r²SCAN single point with band energies (24 atoms, 81 k-points, bands at 16 k-points, cell with vacuum): 35 s on 16 vCPUs (AMD EPYC).", "Together these used 3.8 vCPU-hours and 3 s of an H100.", "These runs were for 4 cuts of its faces together."]}}